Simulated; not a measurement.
{"material": "amorphous C₇₄H₂₆ at 2.023 g/cm³", "nominal_atomic_percent": {"C": 74.0, "H": 26.0}, "how_its_cells_were_made": "Learned potentials (NEPs) cooled 6 melts of about 123 atoms (starting temperature 4000 K) at 35 to 140 K/ps, at the stated density. Of several coolings of each, the amorphous one of lowest energy was annealed by the learned potential PET-MAD. The amorphous ones were 5 from NEP89. VASP, in r²SCAN+rVV10 without spin, then relaxed each glass's atoms at 0 K. Springs hindered gas molecules from forming while it was hot. The density is an input. So fast a quench leaves far more dangling bonds than a real film has, and the composition may really crystallise or unmix.", "remarks": ["Some of these results are doubtful; see the notes after them."], "cell": "Number 2 of 5. One cell's values scatter about the glass's.", "atoms_in_the_cell": {"C": 91, "H": 32}, "structure": {"method": "A learned potential's quench, last relaxed in r²SCAN+rVV10 by our DFT code.", "cubic_cell_side_angstrom": 9.739, "positions_angstrom": {"C": [[5.8, 4.28, 7.26], [4.18, 7.62, 0.42], [1.27, 6.78, 6.16], [5.04, 2.7, 8.97], [5.5, 1.25, 5.0], [8.2, 4.03, 3.28], [8.94, 3.14, 6.07], [0.12, 8.01, 7.73], [0.93, 0.02, 0.2], [9.4, 4.78, 3.54], [8.94, 0.79, 5.08], [5.59, 8.29, 0.63], [7.28, 7.52, 6.01], [3.75, 2.39, 9.38], [3.72, 2.73, 5.66], [9.58, 5.29, 7.28], [8.48, 0.28, 6.36], [7.26, 3.61, 4.31], [2.02, 0.14, 7.68], [5.86, 2.61, 2.68], [8.46, 8.65, 8.19], [7.69, 8.8, 6.83], [8.41, 0.43, 8.73], [3.01, 1.14, 9.72], [6.12, 7.06, 9.66], [7.4, 1.62, 0.92], [1.66, 1.19, 3.78], [2.94, 3.97, 6.08], [6.12, 9.17, 6.7], [9.71, 2.11, 5.23], [6.17, 3.12, 6.38], [3.7, 5.09, 5.51], [5.18, 2.75, 5.15], [5.86, 0.8, 6.35], [0.44, 5.17, 2.46], [6.97, 6.34, 6.82], [8.98, 2.44, 7.37], [4.47, 5.16, 9.14], [4.87, 1.71, 2.44], [1.71, 6.72, 3.79], [0.93, 0.87, 2.66], [1.47, 6.12, 2.53], [6.14, 1.8, 8.57], [7.78, 4.89, 0.92], [9.61, 2.4, 9.64], [2.37, 3.19, 4.92], [2.8, 7.58, 3.97], [8.7, 1.08, 7.43], [8.74, 5.3, 9.57], [3.17, 4.8, 9.5], [3.67, 7.78, 2.91], [3.82, 4.82, 4.13], [2.84, 3.47, 9.56], [0.09, 5.16, 4.84], [1.04, 6.18, 4.92], [1.97, 0.52, 8.97], [6.88, 2.7, 1.79], [1.26, 2.17, 4.77], [9.19, 4.6, 8.51], [9.43, 0.88, 0.05], [3.9, 1.06, 2.12], [3.36, 7.28, 1.62], [2.13, 5.84, 0.08], [6.12, 1.83, 7.14], [1.59, 0.06, 1.58], [7.79, 3.83, 1.98], [9.34, 1.28, 2.47], [7.49, 3.3, 5.59], [5.88, 8.14, 5.57], [2.92, 3.84, 3.74], [5.22, 4.08, 8.48], [3.21, 8.11, 5.34], [1.32, 8.74, 7.19], [2.91, 0.7, 1.27], [9.25, 3.14, 8.54], [0.25, 6.7, 7.18], [5.81, 3.51, 3.89], [4.63, 6.09, 6.05], [8.67, 1.11, 1.3], [7.1, 1.19, 9.34], [4.92, 6.45, 9.51], [5.15, 4.9, 3.47], [2.3, 6.44, 1.43], [9.49, 4.55, 6.09], [7.1, 8.41, 3.04], [2.02, 7.93, 6.27], [5.96, 8.38, 4.1], [4.54, 7.4, 5.72], [5.93, 8.36, 2.06], [5.01, 8.23, 3.09], [5.84, 5.63, 6.7]], "H": [[5.09, 4.96, 2.38], [5.6, 8.8, 7.6], [2.47, 3.97, 7.06], [7.96, 7.26, 5.19], [8.09, 0.88, 4.41], [7.76, 9.28, 2.99], [7.11, 6.73, 9.42], [8.87, 1.89, 3.21], [7.63, 5.81, 1.5], [5.76, 5.73, 3.83], [6.84, 4.71, 0.4], [3.58, 8.18, 9.44], [2.16, 6.62, 9.05], [2.87, 0.46, 7.09], [3.44, 9.17, 5.24], [0.25, 4.71, 1.5], [3.55, 1.88, 6.31], [0.2, 2.9, 0.79], [1.84, 3.21, 0.11], [7.97, 7.98, 8.88], [7.71, 5.93, 7.47], [2.69, 0.87, 3.82], [1.69, 8.78, 1.95], [5.7, 9.25, 0.11], [2.83, 3.43, 2.74], [6.3, 1.05, 4.28], [9.59, 0.03, 4.62], [8.92, 6.37, 9.53], [4.63, 0.72, 4.6], [1.17, 5.37, 9.73], [7.73, 7.51, 3.03], [0.65, 8.73, 9.7]]}}, "density": {"method": "It's an input.", "g_per_cm3": 2.02}, "pressure": {"method": "The static pressure at that density, in r²SCAN+rVV10 by our DFT code.", "known_error": "It was within 1.5 GPa of VASP's in 19 films. It depends on the quench, and isn't a prediction of a deposited film's stress.", "gpa": 4.4}, "thermal_conductivity": {"method": "Calculated by the harmonic theory of Allen and Feldman, in r²SCAN+rVV10 without spin, by our plane-wave PAW DFT code. That relaxed the cell's atoms again at its volume, to 0.003 eV/Å, and found its force constants by perturbation theory, at 500 eV and the k-point (¼, ¼, ¼). They were interpolated to 4×4×4 wavevectors. The long-ranged forces of the Born charges are left out in this cell, where the filled and empty levels at that k-point, which may be a defect's, lie within 0.5 eV, and the levels there are smeared by 0.05 eV. A mode's diffusivity sums its couplings to the others by the heat flux, and we gave that sum's delta function a Gaussian's standard deviation of 2.6 meV, which is four spacings of the lower half of the modes. The modes have Bose–Einstein statistics, and the structure is frozen at every temperature. Anharmonicity, the long free paths of sound waves, any electrons' heat and a film's interfaces are left out.", "known_error": "It failed its check, and can read far too low. For 17 films of silicon nitride, silicon and carbon at room temperature, it gave a median 0.7 of the measured value, and 0.4 to 1.0 for eight in ten. It told them apart no better than one constant does. Hydrogenated silicon came out at a third of the measured value, and a bulk diamond-like carbon at under a tenth. Three carbon films read 0.8 to 1.5 at room temperature, and 0.4 to 0.9 at 100 K.", "at_300_k_w_per_m_k": 1.11, "along_x_y_and_z_at_300_k_w_per_m_k": [1.17, 0.974, 1.17], "by_temperature_w_per_m_k": {"100 K": 0.329, "150 K": 0.552, "200 K": 0.763, "250 K": 0.949, "300 K": 1.11, "400 K": 1.34, "500 K": 1.5, "600 K": 1.61}}, "notes_on_the_results": {"remarks": ["1 of the 6 melts ended with crystallites or stacked layers, and is left out."]}, "run_times": ["r²SCAN+rVV10 relaxation, perturbation theory and Allen–Feldman sums in our DFT code (123 atoms): 292 s on 16 vCPUs (AMD EPYC)."]}